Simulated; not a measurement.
{"formula": "EuUBr6", "space_group": "C2/c", "property": "electric field gradients and quadrupole couplings", "method": {"name": "r²SCAN+rVV10", "program": "dft", "known_error": "In our tests on 74 crystals, none a known magnet or with a U, 83 quadrupole couplings lay typically 10% from the measured ones, but small ones can be far off, and in four salts with nearly degenerate d orbitals Fe's Mössbauer splittings were mostly 1.6 to 3 times too large."}, "notes": ["The gradients are for atoms at rest. Vzz is the tensor's principal value of largest size. A coupling is the size of eQVzz/h, for the isotope's tabulated quadrupole moment Q (Stone, IAEA, INDC(NDS)-0833, 2021). A site's number counts its element's sites in the structure's order.", "Spin–orbit coupling is left out, which can move the gradients at and beside Eu and U. In our tests it moved some heavy elements' by next to nothing, and Bi's in Bi₂Se₃ by over half.", "We haven't compared a gradient at Eu with measurement, so the known error doesn't cover it.", "The remaining notes are on the crystal's structure and ground state.", "r²SCAN can make the volume of a compound of divalent Eu 5% too small.", "A partly filled 5f shell has several states in r²SCAN, and a calculation can end in one that is up to 0.1 eV per atom above the lowest, with another gap and another ranking of the magnetic orders.", "The ground state's moments on uranium are the spins alone, without the orbital moments that spin–orbit coupling brings. The real moments on uranium, and their order, may be quite different, or they may vanish.", "r²SCAN+rVV10 can give a metal moments that are too large, or that the real one lacks, and can choose the wrong order."], "caution": "Some of these results are doubtful; see the notes after them.", "values": {"sites": {"Eu": {"Vzz_1e21_V_per_m2": 4.66, "asymmetry": 0.21, "isotope": "151Eu", "quadrupole_coupling_size_MHz": 102, "highest_NQR_line_MHz": 30.3}, "U": {"Vzz_1e21_V_per_m2": null}, "Br1": {"Vzz_1e21_V_per_m2": -8.67, "asymmetry": 0.43, "isotope": "79Br", "quadrupole_coupling_size_MHz": 64.7, "highest_NQR_line_MHz": 33.4}, "Br2": {"Vzz_1e21_V_per_m2": -8.83, "asymmetry": 0.42, "Vzz_axis": "at 89° to its shortest bond (to U)", "isotope": "79Br", "quadrupole_coupling_size_MHz": 65.9, "highest_NQR_line_MHz": 33.9}, "Br3": {"Vzz_1e21_V_per_m2": -8.5, "asymmetry": 0.55, "isotope": "79Br", "quadrupole_coupling_size_MHz": 63.5, "highest_NQR_line_MHz": 33.3}}}, "structure": {"cell": {"a": 7.411, "b": 12.719, "c": 12.805, "beta": 101.21}, "sites": [["Eu", "4e", 0, 0.0828, 0.25], ["U", "4e", 0, 0.4167, 0.25], ["Br", "8f", 0.1054, 0.2576, 0.1212], ["Br", "8f", 0.1206, 0.4252, 0.626], ["Br", "8f", 0.1424, 0.0805, 0.6229]], "relaxed_in": "r²SCAN+rVV10", "starting_structure": "a guess, made by putting other elements into another crystal's structure, and relaxing or resizing it with learned potentials"}, "ground_state": {"method": "r²SCAN+rVV10", "program": "dft", "energy_above_hull_meV_per_atom": 11, "magnetic_order": "ferrimagnetic", "kind_of_order_is_decided_in_this_method": false}, "notes_on_the_results": {"notes": ["In 10²¹ V/m², Vzz comes out as −7.43 (asymmetry 0.75) at U. That isn't given as a value, since the f shell may be partly filled, and this calculation can't be relied on for which of its orbitals are filled.", "By Löwdin's projections, Br1's p orbital along the axis of Vzz holds 1.83 electrons, and the two across it 1.74 each on average; Br2's p orbital along the axis of Vzz holds 1.83 electrons, and the two across it 1.74 each on average; Br3's p orbital along the axis of Vzz holds 1.82 electrons, and the two across it 1.74 each on average. These counts move charge from anions to cations, so they compare only between sites with like neighbours, and to about 0.03 electron. In our tests an imbalance of under 0.2 electron followed the gradient poorly.", "At Eu, a coarser mesh of k-points may change the gradient by up to a quarter, or by 0.04 × 10²¹ V/m² where it is small.", "The gradients are those of the magnetic state, whose order, uneven filling of the orbitals or slight distortion can give a site a gradient or an asymmetry that the structure's symmetry forbids. Where it makes a site's atoms differ, the largest is given. Vzz runs from −8.67 to −7.05 at Br1, from −8.83 to −7.39 at Br2, from −8.50 to −7.14 at Br3, from +3.27 to +4.66 at Eu and from −7.43 to +6.33 at U. An NQR line leaves out the hyperfine field of that order, which would split it.", "The remaining notes are on the crystal's structure and ground state.", "The magnetic order is undecided, since the runs disagree on how the lowest states rank.", "In its magnetic order, a distortion strains the crystal by up to 0.2% and shifts atoms by up to 0.04 Å, which is averaged out in the structure that is given.", "r²SCAN puts europium's filled 4f states too high, which often closes a gap, and then makes its magnetic order unreliable. In that functional the crystal's electrons nearly fill whole bands, so the real one may well be a semiconductor. r²SCAN puts the filled 5f levels of uranium too high and the empty ones too low, which can close a gap, and then makes its magnetic order unreliable. Such salts are usually insulators, so the real crystal may well have a gap.", "Spin–orbit coupling takes the ground state's density of states at the Fermi level from 0.91 to 1.17 per eV per atom. So large a change may come from a sharp peak, and is then unreliable."]}, "run_times": {"this_property": ["r²SCAN+rVV10 single point with electric field gradients, with its SCF unconverged, 2 runs (32 atoms, spin-polarised): 28 min (60 k-points) and 43 min (98 k-points) on 16 vCPUs (Intel Xeon).", "r²SCAN+rVV10 single point with electric field gradients, 2 runs (32 atoms, spin-polarised): 35 min (60 k-points) and 60 min (98 k-points) on 32 vCPUs (Intel Xeon).", "r²SCAN+rVV10 single point, with its SCF unconverged (32 atoms, 84 k-points, spin-polarised): 25 min on 16 vCPUs (Intel Xeon).", "r²SCAN+rVV10 single point (32 atoms, 84 k-points, spin-polarised): 39 min on 32 vCPUs (AMD EPYC).", "Together these used 97 vCPU-hours."]}}